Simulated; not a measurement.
{"formula": "Pb4Ga4GeS12", "space_group": "P-42_1c", "property": "relaxed structure and ground state", "method": {"name": "r²SCAN", "program": "ABINIT 10.8.3", "in_general": "The crystal is relaxed with density functional theory in ABINIT, a plane-wave PAW code, using r²SCAN, a meta-GGA functional, with spin. DFT starts from a learned potential's guess (PET-MAD or PET-OMat) where that lies near the starting structure, and from the starting structure too where the guess goes far. A few collinear magnetic orders are tried wherever a moment survives, and the relaxation keeps the starting symmetry unless such an order lowers it. All this is at 0 K, for perfectly ordered crystals, without zero-point energy, spin–orbit coupling, a Hubbard U or long-range dispersion forces. ABINIT's PAW files are the JTH set, which was made with PBE.", "caveats": ["Spin–orbit coupling, which is left out, may narrow this gap. In our tests on 186 insulators with lead, pooled over methods from PBE and r²SCAN to hybrids and G₀W₀, it took 0.3 eV off the gap in the median, and up to 1.4."]}, "values": {"volume_Å3_per_atom": 24.2, "density_g_per_cm3": 5.11, "formation_energy_eV_per_atom": -0.737, "band_gap_eV": 2.66, "least_direct_gap_eV": 2.78, "magnetic_order": "none"}, "structure": {"cell": {"a": 12.799, "c": 6.204}, "sites": [["Pb", "8e", 0.0083, 0.3166, 0.4075], ["Ga", "8e", 0.1478, 0.7641, 0.9574], ["Ge", "2a", 0, 0, 0], ["S", "8e", 0.0191, 0.6407, 0.9649], ["S", "8e", 0.0923, 0.097, 0.2294], ["S", "8e", 0.1896, 0.7938, 0.3101]], "relaxed_in": "r²SCAN", "starting_structure": "a measured one from the Crystallography Open Database", "before_relaxation": {"space_group": "P-42_1c", "cell": {"a": 12.673, "c": 6.128}, "sites": [["Pb", "8e", 0.0106, 0.3139, 0.4118], ["Ga", "8e", 0.1482, 0.7645, 0.9509], ["Ge", "2a", 0, 0, 0], ["S", "8e", 0.0176, 0.6401, 0.9641], ["S", "8e", 0.0933, 0.0957, 0.2388], ["S", "8e", 0.1912, 0.797, 0.3044]]}}, "measured": ["Measured at an unlisted temperature: a = 12.673 Å and c = 6.128 Å (Chen et al., Inorganic Chemistry, 2013; COD 4335589). The relaxed volume is 3.3% larger. In the measured cell, the relaxed fractional coordinates put every atom within 0.07 Å of its measured place."], "notes_on_the_results": {"notes": ["Relaxed Pb₄Ga₄GeS₁₂: space group P-42_1c, 42 atoms in the primitive cell, 24.20 Å³ per atom, 5.11 g/cm³", "Neighbours: Pb has 5 S at 2.82 to 3.20 Å [2 more S at 3.48 to 3.52 Å]. Ga has 4 S (1 at 2.27, 2 at 2.28 and 1 at 2.29 Å) [GaS₄ tetrahedron, angles 105 to 115°]. Ge has 4 S at 2.23 Å [GeS₄ tetrahedron, angles 101 to 114°]. S1 has 1 Ga at 2.28 Å and 3 Pb (1 at 2.82, 1 at 2.86 and 1 at 3.12 Å). S2 has 1 Ge at 2.23 Å, 1 Ga at 2.27 Å (Ge–S–Ga 105°) and 1 Pb at 3.20 Å. S3 has 2 Ga at 2.28 and 2.29 Å (110° apart) and 1 Pb at 2.96 Å. The shortest Pb–Ga distance is 3.53 Å, Ga–Ge 3.57 Å and Ga–Ga 3.75 Å.", "Formation energy: −0.737 eV per atom, from fcc Pb (space group Fm-3m), α-Ga (space group Cmce), Ge (space group Fd-3m) and orthorhombic S₈ (space group Fddd).", "Magnetism: no moments survive from a start with parallel spins.", "Band gap (r²SCAN): 2.66 eV, indirect, from M to A. The least direct gap is 2.78 eV, at A. Spin–orbit coupling, which is left out, may narrow this gap. In our tests on 186 insulators with lead, pooled over methods from PBE and r²SCAN to hybrids and G₀W₀, it took 0.3 eV off the gap in the median, and up to 1.4."]}, "run_times": {"this_calculation": ["The learned potential PET-MAD, first guess at the structure, which DFT may not use (42 atoms): 26 s on 4 vCPUs (AMD EPYC).", "ABINIT, r²SCAN single point, 2 runs (42 atoms): 16 min (24 k-points) and 18 min (4 k-points, spin-polarised, light settings) on 16 vCPUs (Intel Xeon).", "The learned potential PET-OMat, finite-difference Hessian to precondition DFT's relaxation (42 atoms): 11 s on 4 vCPUs (Intel Xeon).", "ABINIT, r²SCAN relaxation (42 atoms, 4 k-points, 3 steps): 31 min on 16 vCPUs (Intel Xeon).", "ABINIT, r²SCAN single point with band energies (42 atoms, 12 k-points, bands at 59 k-points): 46 min on 16 vCPUs (AMD EPYC).", "Together these used 29 vCPU-hours."]}}